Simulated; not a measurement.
{"material": "amorphous SiO₂/largely crystalline HfO₂ with an oxide layer of 75% Gd and 25% Zr", "family": "dipole layers between amorphous silica and largely crystalline hafnia", "design": {"dopant": "Zr", "codopant": "Gd", "share": 75}, "added_cations_1e14_per_cm2": {"Gd": 5.44, "Zr": 1.81}, "method": "Learned potentials made this structure. NEP89 quenched the two films, and PET-MAD relaxed them, and then, with every mass set to 25 u, melted the middle of the stack at 5000 K, held it at 3200 K for 4.5 ps, cooled it to 1400 K in 9 ps and then to 100 K, and relaxed it. r²SCAN in VASP at 420 eV (PAW, Γ point, dipole correction) then relaxed it for up to 12 steps, towards 0.12 eV/Å. Atoms tagged 0 stayed where the potentials put them, and those tagged 2 moved as one body. A threshold shift is the vacuum step of a blank, which is the same stack with a layer of HfO₂, less this stack's. The learned potential is poor for open 4f shells, so it melted Y in place of Gd, and only the DFT relaxation tells the two apart. There Gd is trivalent, with its 4f electrons held in the core, so their levels are left out of the gap. Our DFT code has no PAW file of Eu, Gd or Yb with 4f in the core, so VASP calculated these cells. The undoped ones are our DFT code's.", "check_against_measurements": "This method missed its check: for six elements, differences between mean shifts were 0.32 V off, where 0.25 was allowed and predicting no change gives 0.44. That supports a large change's direction, and not its size. The other quantities are unchecked. Measured with Gd alone, in other stacks: about −0.35 V from a cap of unknown dose, though +0.11 V without the gate's silicon overlayer (Caraveo-Frescas et al., Applied Physics Letters, 2012). No measured shift was compared for Zr.", "limits": "There is no silicon channel, gate metal or fixed charge, and the layer was put at the interface by hand. The potentials have no explicit long-range electrostatics. PET-MAD's energies favour large dipoles more than r²SCAN's do, so it probably exaggerates differences between layers. The slab's free faces can set its gap. The melt's height is fixed by an assumed volume for each oxide, which the added thickness mostly repeats.", "note": "This is one small glass. Its step scatters from glass to glass by 0.6 to 1.2 V, depending on the layer, so only the mean of many is a prediction. A state's shares are of its weight inside VASP's PAW spheres, and another division would give other shares.", "zero_of_the_shifts": "The blank only adds HfO₂ to HfO₂, which should shift nothing, yet its vacuum step lies 0.26 ± 0.05 V from that of the stack with no layer, for an unknown cause. So the zero of these shifts is unsure by about that much, and those from the blank were mostly more negative than the measured ones. This layer's mean shift is negative from the blank and positive from the stack with no layer, so the calculation doesn't show which way it moves a threshold.", "threshold_shift_of_all_cells_V": {"mean": -0.244, "standard_error": 0.07, "cells": 128, "mean_from_the_stack_with_no_layer": 0.021}, "r2SCAN": {"vacuum_step_hafnia_less_silica_eV": -0.857, "slab_gap_eV": 3.839, "highest_filled_state_shares": {"O": 0.91, "Si": 0.0, "Hf": 0.06, "Gd": 0.03, "Zr": 0.0}, "lowest_empty_state_shares": {"O": 0.17, "Si": 0.0, "Hf": 0.83, "Gd": 0.0, "Zr": 0.0}, "threshold_shift_V": 0.31, "largest_force_left_eV_per_angstrom": 0.244, "dopants": {"Gd": {"effective_coordination_number": 4.92, "oxygen_bond_angstrom": 2.262, "share_of_its_oxygens_on_Si": 0.57, "share_of_its_oxygens_on_Hf": 0.48}, "Zr": {"effective_coordination_number": 4.87, "oxygen_bond_angstrom": 2.037, "share_of_its_oxygens_on_Si": 0.5, "share_of_its_oxygens_on_Hf": 0.7}}, "Si_O_Si_bridges": 38, "oxygens_on_one_Si": 20, "O_O_bonds": 0}, "structure_from_the_learned_potentials": {"cell_angstrom": [10.5, 10.5, 29.0], "elements": "O O Si Si O O O O O Si O O O Si Si Si O O Si O Si O O Si O Si O Si O O O O O O O Si Si O Si O Si Si Si O O O Si Si O Si O O O O Si O O Si O O O O O O Si O O O O O Si O Hf O O O O Hf Hf Hf O O O O O Hf O Hf O Hf O O O O Hf Hf O O Hf O O O Hf Hf Hf O O O O Hf O O Hf O O Hf Hf O O O O O O O O Hf O Hf O O O O Hf O O O Hf Hf O Hf O O Hf O O O O O Gd Gd O O O O Gd O Zr O O O Zr Gd Gd O Gd", "tags": "010111000101001111101011001110110110000000100001010000011011101101010011221212221111212121112222121211121222112221121122122111121112122122211212111111111111111111111", "positions_angstrom": [[4.548, 9.423, 6.085], [9.782, 3.452, 9.18], [1.286, 8.733, 8.694], [0.288, 2.241, 9.596], [0.759, 1.658, 14.643], [3.835, 2.47, 10.83], [8.358, 1.677, 8.255], [8.595, 7.397, 7.549], [8.01, 4.345, 7.36], [4.573, 5.519, 9.869], [7.079, 8.586, 5.596], [1.396, 2.99, 10.416], [4.397, 6.359, 8.472], [4.321, 5.8, 6.976], [5.22, 7.594, 12.184], [3.288, 1.05, 18.046], [9.199, 8.962, 9.799], [3.476, 2.099, 14.062], [10.192, 6.144, 14.536], [0.946, 1.65, 8.237], [9.364, 7.463, 8.964], [2.76, 8.645, 8.007], [5.928, 1.46, 9.496], [4.541, 5.84, 14.796], [8.089, 6.135, 5.369], [7.242, 4.876, 6.016], [5.877, 1.825, 13.498], [4.693, 2.535, 9.416], [2.525, 9.705, 14.113], [6.336, 0.711, 5.113], [6.788, 8.18, 12.623], [4.422, 8.896, 11.8], [6.229, 2.314, 7.153], [5.536, 2.827, 15.771], [2.16, 3.851, 12.636], [0.662, 1.818, 6.627], [0.393, 9.435, 6.02], [3.767, 2.085, 8.087], [6.037, 2.273, 5.555], [2.039, 2.406, 6.051], [8.977, 3.139, 7.824], [6.831, 1.205, 8.153], [10.279, 9.933, 10.617], [0.237, 0.528, 5.72], [6.647, 10.227, 7.532], [4.456, 2.57, 5.414], [3.451, 2.866, 6.67], [6.947, 9.012, 14.12], [1.895, 8.942, 5.578], [2.651, 3.625, 11.153], [9.952, 2.892, 6.542], [6.951, 3.549, 5.044], [3.434, 4.455, 6.952], [9.718, 8.455, 5.426], [8.378, 7.651, 5.961], [5.268, 4.084, 9.415], [3.153, 5.033, 10.502], [3.227, 8.516, 6.433], [10.103, 9.385, 12.118], [9.652, 6.104, 13.041], [3.535, 0.479, 16.584], [3.613, 6.975, 6.105], [4.642, 4.447, 13.921], [5.336, 6.454, 10.993], [6.135, 9.835, 6.035], [8.722, 6.467, 10.011], [0.512, 7.299, 8.871], [9.126, 5.543, 15.61], [0.296, 9.447, 7.633], [5.799, 5.492, 6.41], [4.909, 2.856, 14.272], [1.28, 9.564, 10.072], [1.43, 0.142, 22.427], [5.264, 8.896, 21.948], [9.107, 0.463, 20.047], [0.061, 0.146, 23.9], [1.646, 6.928, 20.324], [9.267, 1.892, 23.527], [1.429, 7.142, 22.426], [9.267, 8.89, 23.53], [6.642, 7.433, 20.241], [5.406, 5.31, 19.037], [3.689, 10.276, 19.099], [10.265, 10.205, 16.258], [5.31, 7.145, 23.906], [0.074, 1.637, 16.587], [8.121, 0.142, 23.955], [3.787, 5.848, 20.095], [2.541, 1.892, 22.143], [0.161, 5.52, 19.785], [4.177, 2.363, 18.415], [8.081, 8.542, 18.103], [0.062, 7.145, 23.9], [8.121, 3.643, 23.954], [4.014, 8.891, 23.531], [6.678, 7.142, 22.432], [7.8, 5.876, 17.79], [0.014, 5.398, 21.942], [2.021, 8.858, 19.443], [7.789, 1.892, 22.143], [6.904, 0.712, 17.643], [9.47, 2.09, 18.296], [7.432, 5.367, 19.714], [1.429, 3.642, 22.426], [5.403, 9.058, 19.503], [8.121, 7.141, 23.956], [5.31, 0.144, 23.904], [7.79, 5.393, 22.142], [3.135, 3.893, 16.112], [5.011, 3.879, 17.463], [7.792, 8.892, 22.144], [5.31, 3.644, 23.906], [4.013, 5.392, 23.532], [2.004, 8.446, 17.501], [1.074, 3.645, 20.293], [4.014, 1.891, 23.532], [8.914, 4.169, 17.08], [9.095, 6.77, 20.191], [0.015, 8.897, 21.943], [5.263, 5.397, 21.948], [3.875, 7.77, 19.867], [0.061, 3.644, 23.898], [2.869, 3.643, 23.954], [5.5, 9.65, 14.553], [1.627, 1.407, 18.144], [7.537, 1.674, 19.165], [2.95, 5.152, 18.48], [6.679, 0.141, 22.432], [6.658, 10.458, 20.243], [6.952, 3.499, 20.381], [9.164, 4.357, 19.191], [2.869, 0.142, 23.954], [1.917, 5.392, 16.744], [0.014, 1.897, 21.941], [2.543, 8.893, 22.14], [1.419, 0.134, 20.374], [9.266, 5.392, 23.528], [6.678, 3.643, 22.432], [5.263, 1.898, 21.948], [0.313, 1.714, 19.838], [7.01, 3.432, 17.816], [2.868, 7.142, 23.953], [8.729, 8.855, 19.997], [2.542, 5.393, 22.141], [0.018, 8.81, 19.152], [1.075, 5.27, 14.74], [0.068, 7.709, 14.943], [8.07, 10.143, 14.132], [7.081, 1.205, 15.54], [10.142, 8.186, 17.11], [0.561, 3.689, 16.689], [8.812, 2.48, 15.861], [5.272, 8.439, 17.567], [5.574, 5.691, 16.074], [4.17, 0.175, 13.036], [4.839, 6.939, 13.627], [6.772, 7.297, 16.924], [3.262, 6.54, 15.574], [0.342, 6.106, 17.835], [10.101, 1.032, 10.463], [1.872, 3.303, 14.512], [3.519, 8.946, 15.941], [8.784, 7.506, 11.829], [7.403, 7.866, 15.167], [0.364, 9.88, 14.162]]}, "structure_after_r2SCAN": {"cell_angstrom": [10.5, 10.5, 29.0], "elements": "O O Si Si O O O O O Si O O O Si Si Si O O Si O Si O O Si O Si O Si O O O O O O O Si Si O Si O Si Si Si O O O Si Si O Si O O O O Si O O Si O O O O O O Si O O O O O Si O Hf O O O O Hf Hf Hf O O O O O Hf O Hf O Hf O O O O Hf Hf O O Hf O O O Hf Hf Hf O O O O Hf O O Hf O O Hf Hf O O O O O O O O Hf O Hf O O O O Hf O O O Hf Hf O Hf O O Hf O O O O O Gd Gd O O O O Gd O Zr O O O Zr Gd Gd O Gd", "tags": "010111000101001111101011001110110110000000100001010000011011101101010011221212221111212121112222121211121222112221121122122111121112122122211212111111111111111111111", "positions_angstrom": [[4.548, 9.423, 6.085], [9.785, 3.442, 9.183], [1.286, 8.733, 8.694], [0.284, 2.224, 9.61], [0.84, 1.373, 14.716], [3.848, 2.415, 10.816], [8.358, 1.677, 8.255], [8.595, 7.397, 7.549], [8.01, 4.345, 7.36], [4.572, 5.452, 9.85], [7.079, 8.586, 5.596], [1.394, 2.944, 10.454], [4.397, 6.359, 8.472], [4.321, 5.8, 6.976], [5.305, 7.315, 12.258], [3.32, 0.696, 18.14], [9.204, 8.958, 9.773], [3.546, 1.848, 14.115], [10.245, 5.835, 14.54], [0.946, 1.65, 8.237], [9.361, 7.462, 8.968], [2.76, 8.645, 8.007], [5.928, 1.429, 9.49], [4.59, 5.531, 14.852], [8.089, 6.135, 5.369], [7.242, 4.876, 6.016], [5.963, 1.557, 13.518], [4.691, 2.496, 9.412], [2.602, 9.417, 14.17], [6.336, 0.711, 5.113], [6.87, 7.848, 12.732], [4.505, 8.613, 11.868], [6.229, 2.314, 7.153], [5.598, 2.511, 15.811], [2.256, 3.669, 12.703], [0.662, 1.818, 6.627], [0.393, 9.435, 6.02], [3.767, 2.085, 8.087], [6.037, 2.273, 5.555], [2.039, 2.406, 6.051], [8.977, 3.139, 7.824], [6.831, 1.205, 8.153], [10.275, 9.906, 10.616], [0.237, 0.528, 5.72], [6.647, 10.227, 7.532], [4.456, 2.57, 5.414], [3.451, 2.866, 6.67], [7.03, 8.683, 14.217], [1.895, 8.942, 5.578], [2.672, 3.548, 11.185], [9.952, 2.892, 6.542], [6.951, 3.549, 5.044], [3.434, 4.455, 6.952], [9.718, 8.455, 5.426], [8.378, 7.651, 5.961], [5.257, 4.039, 9.359], [3.158, 4.967, 10.518], [3.227, 8.516, 6.433], [10.163, 9.294, 12.099], [9.694, 5.744, 13.045], [3.53, 0.142, 16.664], [3.613, 6.975, 6.105], [4.757, 4.163, 13.956], [5.41, 6.245, 11.015], [6.135, 9.835, 6.035], [8.739, 6.443, 10.008], [0.512, 7.299, 8.871], [9.188, 5.242, 15.636], [0.296, 9.447, 7.633], [5.799, 5.492, 6.41], [4.995, 2.578, 14.302], [1.289, 9.571, 10.063], [1.382, -0.256, 22.453], [5.217, 8.498, 21.974], [9.101, 0.08, 20.08], [0.014, -0.252, 23.926], [1.594, 6.553, 20.376], [9.219, 1.494, 23.554], [1.381, 6.744, 22.452], [9.219, 8.493, 23.556], [6.594, 7.014, 20.298], [5.385, 4.948, 19.066], [3.671, 9.896, 19.174], [10.34, 9.91, 16.332], [5.262, 6.747, 23.932], [0.15, 1.342, 16.659], [8.074, -0.256, 23.982], [3.775, 5.448, 20.153], [2.494, 1.494, 22.17], [0.142, 5.139, 19.833], [4.245, 2.004, 18.462], [8.049, 8.203, 18.219], [0.014, 6.747, 23.927], [8.074, 3.245, 23.98], [3.966, 8.493, 23.557], [6.63, 6.744, 22.458], [7.857, 5.559, 17.843], [-0.033, 5.0, 21.969], [1.996, 8.454, 19.492], [7.742, 1.495, 22.17], [6.977, 0.424, 17.656], [9.524, 1.734, 18.352], [7.422, 4.962, 19.731], [1.382, 3.244, 22.453], [5.371, 8.649, 19.626], [8.073, 6.744, 23.983], [5.262, -0.254, 23.931], [7.743, 4.995, 22.169], [3.218, 3.632, 16.155], [5.072, 3.52, 17.498], [7.744, 8.494, 22.17], [5.262, 3.246, 23.932], [3.966, 4.994, 23.558], [2.002, 7.965, 17.562], [1.051, 3.259, 20.349], [3.967, 1.493, 23.559], [9.026, 3.909, 17.131], [9.072, 6.382, 20.235], [-0.033, 8.499, 21.97], [5.216, 4.999, 21.975], [3.834, 7.36, 19.93], [0.014, 3.246, 23.925], [2.821, 3.245, 23.98], [5.598, 9.355, 14.631], [1.67, 1.082, 18.236], [7.573, 1.312, 19.211], [2.873, 4.79, 18.586], [6.631, -0.257, 22.459], [6.631, 10.087, 20.283], [6.927, 3.108, 20.416], [9.159, 3.974, 19.258], [2.822, -0.256, 23.981], [1.952, 5.09, 16.825], [-0.033, 1.499, 21.968], [2.495, 8.495, 22.166], [1.384, -0.272, 20.414], [9.218, 4.994, 23.555], [6.63, 3.245, 22.458], [5.215, 1.5, 21.974], [0.318, 1.331, 19.89], [7.072, 3.158, 17.871], [2.821, 6.744, 23.98], [8.756, 8.476, 20.07], [2.494, 4.995, 22.168], [0.017, 8.409, 19.193], [1.135, 5.0, 14.811], [0.081, 7.421, 14.903], [8.186, 9.783, 14.15], [7.214, 0.927, 15.552], [10.069, 7.832, 17.12], [0.674, 3.365, 16.73], [8.926, 2.225, 15.927], [5.259, 8.081, 17.686], [5.616, 5.369, 16.136], [4.249, -0.113, 13.106], [4.887, 6.646, 13.69], [6.763, 6.958, 17.035], [3.308, 6.21, 15.632], [0.273, 5.676, 17.856], [10.091, 1.005, 10.464], [1.933, 3.037, 14.567], [3.547, 8.593, 16.018], [8.942, 7.322, 11.909], [7.465, 7.573, 15.313], [0.426, 9.615, 14.198]]}, "run_times": ["melt and quench of 2 cells with the learned potential PET-MAD, 64 runs (165 atoms): 2,067 to 12,737 s each on 4 vCPUs (AMD EPYC, Intel Xeon).", "r²SCAN relaxation in VASP, 128 runs (165 atoms): 1,001 to 4,158 s each on 16 vCPUs (AMD EPYC, Intel Xeon).", "HSE06 single point in VASP, 4 runs (165 atoms): 1,374 to 1,859 s each on 16 vCPUs (AMD EPYC, Intel Xeon)."]}